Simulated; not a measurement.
{"property": "capture of carriers at a defect's level", "host": "silicon", "formula": "Si", "space_group": "Fd-3m", "defect": "Bi on a site of Si next to an interstitial Cl", "symbol": "Bi_Si–Cl_i", "level": "(+2/+1)", "series": ["Capture at the levels of Bi_Si–Cl_i in silicon", "Capture at the (+2/+1) level of Bi_Si in silicon, alone and with a neighbouring defect", "Capture at the (+2/+1) level of Cl_i in silicon, alone and with a neighbouring defect"], "method": "Every value is calculated by DFT, and not measured, in our plane-wave PAW DFT code. Each is under its method's name: the screened hybrid HSE06; DD-r²SCAN, which is r²SCAN with a share of 1/ε∞ = 0.089 of unscreened exact exchange; the middle-range hybrid HISS; or plain r²SCAN, whose gap is too narrow. The cell has 216 sites, on r²SCAN's lattice, with a shifted 2×2×2 k-mesh and smooth cutoffs centred on 390 eV (HSE06 and HISS) and 360 eV (DD-r²SCAN and r²SCAN). Each charge's start came from a search of many sites, shapes and spins in r²SCAN and HSE06, on an earlier build. HSE06 relaxed those starts. To find two states that a downhill path joins, one charge's structure is then given the other charge and relaxed. Each method relaxed both states at those spins, and followed each along the line through the minima, with closed shells kept unpolarised. Lower electronic states were searched for at both minima's structures, and not at the other points. The points take a looser SCF tolerance than the default, which moved a test's energy by under 0.2 meV. Where the carrier leaves its orbital on the defect, the difference of the two curves is extended as a straight line. Levels have Kumagai and Oba's correction (Phys. Rev. B 89, 195205), and count from that method's own band edges. Cross-sections follow Alkauskas, Yan and Van de Walle (Phys. Rev. B 90, 075202), on each method's anharmonic curves. All take HSE06's electron–phonon coupling with the bands within 26 meV of the edge, uncorrected for the cell's charge, and a point charge's Sommerfeld factor at HSE06's harmonic mean mass. That analysis is by our own code. There is no spin–orbit coupling, dispersion term, vibrational entropy or narrowing of the gap by vibrations.", "lab_check": {"result": "This kind missed most of the marks that were set before it was compared with measurements. Only its levels passed. The figures are HSE06's, mostly for Si, Ge and GaN, and no gate oxide or silicon nitride was checked.", "levels": "Passed in HSE06 and DD-r²SCAN, and missed in the other two. 55 of 57 were found, and missed by 0.13 eV on average (10% of the gap), and by up to 0.67. DD-r²SCAN's missed by 0.13, HISS's by 0.18 and r²SCAN's by 0.28. Differences within a host missed by 0.14 eV, which is 90% of their mean size, though those over 0.2 eV had the right sign in 93% of pairs. The only three in oxides (Ga₂O₃ and ZnO) were all about 0.4 eV too shallow (34 to 71% of their depth). HSE06's gaps of GaN and AlN are 8% too narrow, and the other hybrids' 5 to 16% too wide. Oxides' gaps may be further off.", "relaxation_energies": "Missed. 20 were too large by 0.17 eV on average (53% of the measured mean), as an offset and not a factor, and the other hybrids' were larger still. In GaN about 0.07 eV of that comes from how the measured ones are defined. Changes within a host were good to 28%, and those over 0.1 eV had the right sign in 96% of pairs. Ten phonon energies were 37% too low, largely as they leave out the ions beyond the cell.", "light": "Missed. All 16 energies were too low, by 0.45 eV on average (17%; DD-r²SCAN's missed by 12% and HISS's by 11%) and by up to 1.3 in ZnO, though changes over 0.2 eV within a host all had the right sign. Ten widths in GaN were within 11% on average, but their order was unreliable.", "cross_sections": "Missed badly. 30 of 44 got a value. The 16 that release under three times their relaxation energy were off by a median factor of 10, and by up to 10⁵. The other 14 were off by a median factor of about 6,000, and by up to 10¹⁰ or more, nearly all too low, as were all 7 at attractive centres.", "barriers": "Missed. The cross-sections' own had a value for only 11, which missed by 0.02 eV on average, or as much as their size. Of the 16 classical barriers on the curves, 8 were under 0.1 eV, and the rest were 0.12 to 2.3 eV. So a high barrier or a small cross-section here doesn't show that the real capture is slow."}, "known_error": "A random sample, of 69 levels of 25 defects, was repeated in HSE06 in a cell about twice as large, at one k-point. In gaps over 2 eV the levels moved by 0.3% of the gap on average, the relaxation energies by 1.5% of their mean and the barriers by 5% of theirs. In narrower gaps those were 1.3%, 7% and 27%, the last mostly in a few cases. Cross-sections typically moved under twofold, but at worst by over 10⁵ (in Ge). By the later, fuller set of those repeats, about one in nine distances between the minima, and one in seven Huang–Rhys factors, moved by 10% or more. Searching 26 crossings in all coordinates changed their barriers by about 20% of their mean, and lowered 5 by over 0.1 eV. In a small cell, VASP's HSE06 repeated 172 sums of the two relaxation energies to 0.3% of their mean in the wider gaps, and to 0.5% in the narrower. In one more it ended in another electronic state, and was 55% higher. A barrier that rests on an extended curve is rough. Searching 61 defects again, with three times the random moves, found a lower state at 7 of their 183 stable charges (4%).", "definitions": "Q is the mass-weighted distance along the straight line from the higher charge's minimum (x = 0) to the lower's (x = 1). A charge's relaxation energy is its energy at the other's structure above its own minimum. Its phonon energy is from the cell's curvature along Q about that minimum, and its Huang–Rhys factor counts the phonons in its relaxation. A barrier on the curves is the least classical energy at which the two states meet, with the carrier at its band's edge. Tunnelling or a crossing off the line can make a real activation energy far lower, and a repulsive centre's field adds to it. Marcus's is (released − λ)²/4λ, for the mean relaxation energy λ, where the two are within twofold. A capture is inverted if it releases more than the final charge's relaxation energy. Light's energies are vertical ones, between the level and that band's edge. They're given where they lie in the gap and both charges keep the carrier on the defect, and don't show that it glows. A width is at half height, for a Gaussian. It takes one vibration along the line for all those in the cell, and so is narrower than they would give wherever soft and stiff ones both take part. A cross-section is for direct capture by many phonons alone, into one final structure, and is the coefficient over √(3kT/m), with the density-of-states mass. It leaves out capture through excited or hydrogen-like states, other vibrations, Auger capture and light, so a real one can be far larger. The carrier is taken to be in its band, though many oxides trap holes by themselves. A host's atom between the sites, with an empty site beside it, has sometimes just swung aside by about 1 Å, with its bonds whole. A small v is a vacancy.", "notes_with_values_in_HSE06_unless_they_name_another_method": ["Some of these results are doubtful; see the notes after them."], "band_gap_eV": {"HSE06": 1.14, "DD-r²SCAN": 1.15, "HISS": 1.42, "r²SCAN": 0.77}, "level_above_valence_band_eV": {"HSE06": 0.69, "DD-r²SCAN": 0.63, "HISS": 0.94, "r²SCAN": 0.4}, "distance_between_the_minima_u½Å": {"HSE06": 2.45, "DD-r²SCAN": 2.32, "HISS": 2.49, "r²SCAN": 1.99}, "longest_move_of_an_atom_Å": {"HSE06": 0.33, "DD-r²SCAN": 0.32, "HISS": 0.35, "r²SCAN": 0.26}, "states": [{"charge": 2, "net_spin_μB": 0, "structure_in_HSE06": "One Cl lies between the sites, with 2 Si at 2.14 to 2.15 Å. One Bi lies on a 4-fold site of Si, with 4 Si at 2.58 to 2.64 Å and 1 Cl at 3.30 Å. Those two atoms are 3.30 Å apart. Of the host's other atoms, these have drawn apart: Si–Si from 2.36 to 3.94 Å.", "relaxation_energy_eV": {"HSE06": 0.27, "DD-r²SCAN": 0.27, "HISS": 0.36, "r²SCAN": 0.19}, "phonon_energy_meV": {"HSE06": 22, "DD-r²SCAN": 23, "HISS": 25, "r²SCAN": 22}, "Huang_Rhys_factor": {"HSE06": 13.0, "DD-r²SCAN": 12.0, "HISS": 14.0, "r²SCAN": 8.6}}, {"charge": 1, "net_spin_μB": 1, "structure_in_HSE06": "One Si lies between the sites, with 2 Si at 2.29 to 2.35 Å, 1 Cl at 2.33 Å and 1 Bi at 2.63 Å. One Cl lies between the sites, with 2 Si at 2.12 to 2.33 Å. One Bi lies on a 4-fold site of Si, with 4 Si at 2.59 to 2.63 Å and 1 Cl at 3.26 Å. A 4-fold site of Si is empty, 1.15 Å from the Si, 1.32 Å from the Cl and 2.52 Å from the Bi.", "relaxation_is_a_rough_one_from_an_extended_curve_in": "HSE06, DD-r²SCAN, HISS and r²SCAN", "relaxation_energy_eV": {"HSE06": 0.13, "DD-r²SCAN": 0.13, "HISS": 0.16, "r²SCAN": 0.08}, "phonon_energy_meV": {"HSE06": 14, "DD-r²SCAN": 14, "HISS": 15, "r²SCAN": 14}, "Huang_Rhys_factor": {"HSE06": 9.4, "DD-r²SCAN": 9.0, "HISS": 10.0, "r²SCAN": 6.2}}], "electron_capture": {"reaction": "Bi_Si–Cl_i(+2) + e⁻ → Bi_Si–Cl_i(+1)", "centre": "attractive", "energy_released_eV": {"HSE06": 0.45, "DD-r²SCAN": 0.51, "HISS": 0.48, "r²SCAN": 0.38}, "barrier_rests_on_an_extended_curve_in": "HSE06, DD-r²SCAN, HISS and r²SCAN", "barrier_on_the_curves_eV": {"HSE06": "0.2 to 0.4, by where the extension begins", "DD-r²SCAN": "0.3 to 0.6, by where the extension begins", "HISS": "0.1 to 0.3, by where the extension begins", "r²SCAN": "0.3 to 0.5, by where the extension begins"}, "absorbed_light_that_frees_the_carrier_eV": {"HSE06": 0.73, "DD-r²SCAN": 0.78, "HISS": 0.84, "r²SCAN": 0.56}, "no_cross_section": "The curves give none."}, "hole_capture": {"reaction": "Bi_Si–Cl_i(+1) + h⁺ → Bi_Si–Cl_i(+2)", "centre": "repulsive", "energy_released_eV": {"HSE06": 0.69, "DD-r²SCAN": 0.63, "HISS": 0.94, "r²SCAN": 0.4}, "barrier_rests_on_an_extended_curve_in": "HSE06, DD-r²SCAN and HISS", "barrier_on_the_curves_eV": {"HSE06": 0.11, "DD-r²SCAN": 0.09, "HISS": 0.19, "r²SCAN": 0.04}, "emitted_light_eV": {"HSE06": 0.41, "DD-r²SCAN": 0.37, "HISS": 0.58, "r²SCAN": 0.21}, "its_width_at_0_K_eV": {"HSE06": 0.18, "DD-r²SCAN": 0.18, "HISS": 0.22, "r²SCAN": 0.16}, "direct_multiphonon_cross_section_at_300_K_cm²": {"HSE06": 1.5e-18, "DD-r²SCAN": 2.7e-18, "HISS": 1.4e-19, "r²SCAN": 1e-17}, "its_range_among_the_hybrids_in_decades": 1.3, "in_HSE06": {"coupling_eV_per_u½Å": 0.009, "coupling_taken_at": "Bi_Si–Cl_i(+1)", "Sommerfeld_factor_at_300_K": 0.042, "coefficient_at_300_K_cm³_per_s": 2.3e-11, "cross_section_cm²": {"150 K": 3.9e-20, "450 K": 6.4e-18}, "its_activation_energy_near_300_K_eV": 0.11}}, "agreement_between_methods": {"the_level_lies": {"in the gap's upper half": "HSE06, DD-r²SCAN, HISS and r²SCAN"}, "the_electron's_capture_is": {"inverted": "HSE06, DD-r²SCAN, HISS and r²SCAN"}, "the_hole's_capture_is": {"inverted": "HSE06, DD-r²SCAN, HISS and r²SCAN"}, "range_of_λ_among_the_hybrids_as_percent_of_its_mean": 27}, "atoms_in_HSE06": {"orbital_that_takes_the_carrier": "By Löwdin's projections at x = 0.5 and one k-point, which can make like atoms differ, it has 22% on Si1 (mostly p), 7% on Bi1 (mostly s) and 5% on Si5 (mostly p), and 14% on the half of the atoms that is furthest from the defect.", "bonds_and_near_distances_that_change_most_Å_from_+2_to_+1": ["Si1–Cl1 2.144 → 2.328", "Si2–Cl1 2.146 → 2.121", "Si6–Si2 2.372 → 2.350", "Si9–Si7 2.364 → 2.345", "Si8–Si7 2.394 → 2.375", "Si10–Si5 2.359 → 2.346"], "columns": "atom | place at x = 0, in Å from the defect's middle | move to x = 1, in Å | moments at x = 0 and 1, in μB", "nearest_atoms": ["Bi1 | 0.33 0.80 1.41 | 0.04 -0.04 -0.04 | 0.00 0.06", "Cl1 | -0.33 -0.80 -1.41 | -0.14 -0.05 0.07 | 0.00 0.02", "Si1 | -1.68 -0.37 0.21 | -0.20 0.19 0.18 | 0.00 0.23", "Si2 | 0.81 -2.53 -1.95 | -0.05 0.05 0.04 | 0.00 0.02", "Si3 | -1.23 2.28 2.83 | 0.04 -0.04 -0.04 | 0.00 0.02", "Si4 | 1.85 -0.87 2.74 | 0.03 0.00 0.01 | 0.00 0.04", "Si5 | 1.82 2.12 -0.32 | 0.03 0.02 0.01 | 0.00 0.03", "Si6 | 1.93 -0.79 -3.10 | -0.03 0.01 0.04 | 0.00 0.00", "Si7 | -2.66 0.90 -1.50 | -0.01 0.00 -0.05 | 0.00 0.06", "Si8 | -1.03 2.01 -2.86 | -0.01 0.00 0.00 | 0.00 0.01", "Si9 | -3.76 -0.70 -2.85 | -0.01 0.00 -0.02 | 0.00 0.02", "Si10 | 3.09 3.39 1.20 | 0.01 0.01 0.00 | 0.00 0.01"]}, "curves_in_HSE06": {"columns": "x | Q in u½Å | the cell's energy in eV above its own minimum, of Bi_Si–Cl_i(+2) | of Bi_Si–Cl_i(+1). Brackets mark a point that the curve leaves out, as one charge's electrons are changing their state there or before it, and a dash one that wasn't obtained.", "points": ["-2.31 | -5.66 | 2.590 | –", "-1.74 | -4.27 | 1.413 | (1.580)", "-1.20 | -2.95 | 0.630 | (0.813)", "-0.66 | -1.62 | 0.174 | (0.356)", "0.00 | 0.00 | 0.000 | (0.118)", "0.25 | 0.61 | 0.020 | 0.068", "0.50 | 1.23 | 0.077 | 0.031", "0.75 | 1.84 | 0.164 | 0.008", "1.00 | 2.45 | 0.275 | 0.000", "1.91 | 4.67 | (0.822) | 0.132", "2.81 | 6.90 | (1.517) | 0.579", "3.72 | 9.12 | (2.316) | 1.312", "4.63 | 11.34 | – | 2.148"]}, "host_crystal": {"primitive_cell_Å": ["0.0000 2.7221 -2.7221", "-2.7221 -2.7221 0.0000", "0.0000 2.7221 2.7221"], "supercell_matrix": [[-3, -6, -3], [-3, 0, 3], [-3, 0, -3]], "nearest_image_Å": 16.3, "means_over_directions_in_HSE06": {"optical_permittivity": 11.22, "static_permittivity": 11.2}, "masses_of_one_band_and_valley_in_HSE06": {"electron": {"density_of_states": 0.32, "harmonic_mean": 0.26}, "hole": {"density_of_states": 0.57, "harmonic_mean": 0.22}}}, "notes_on_the_results": {"notes_with_values_in_HSE06_unless_they_name_another_method": ["Bi_Si–Cl_i(+1) is never the lowest charge (a negative U), by at least 0.11 eV: +2 and 0 are equal at 0.58 eV from the valence band's edge.", "In the search for starts this pair at +2 and +1 lay above its separated parts at every Fermi level, so there it isn't bound, and would last only while they can't move."]}, "run_times": ["HSE06 relaxation and search for lower electronic states in our DFT code, 3 runs (217 atoms): 33 to 61 s each on one H100.", "HSE06 in our DFT code: both charges' relaxations, the points of both curves, and the searches for lower electronic states (217 atoms): 382 s on one H100.", "HSE06 relaxation of the perfect supercell, and band edges in the primitive cell, in our DFT code (216 atoms): 16 s on one H200.", "HSE06 electron–phonon couplings with the band edges in our DFT code (217 atoms): 339 s on one H100.", "DD-r²SCAN in our DFT code: both charges' relaxations, the points of both curves, and the searches for lower electronic states (217 atoms): 451 s on one H100.", "DD-r²SCAN relaxation of the perfect supercell, and band edges in the primitive cell, in our DFT code (216 atoms): 19 s on one H200.", "HISS in our DFT code: both charges' relaxations, the points of both curves, and the searches for lower electronic states (217 atoms): 452 s on one H100.", "HISS relaxation of the perfect supercell, and band edges in the primitive cell, in our DFT code (216 atoms): 29 s on one H200.", "r²SCAN in our DFT code: both charges' relaxations, the points of both curves, and the searches for lower electronic states (217 atoms): 3,227 s on 32 vCPUs (AMD EPYC 9755).", "r²SCAN relaxation of the perfect supercell, and band edges in the primitive cell, in our DFT code (216 atoms): 34 s on 32 vCPUs (AMD EPYC)."]}